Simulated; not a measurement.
{"formula": "BaAgSeF", "space_group": "P4/nmm", "property": "lattice thermal conductivity", "of": {"temperature_K": 300}, "method": {"name": "the phonons' Boltzmann equation with three-phonon, four-phonon and isotope scattering, and wave-like tunnelling between branches, on forces from r²SCAN", "program": "The DFT code, phono3py 4.13 and FourPhonon 1.3, with our own scripts for the force constants", "known_error": "In our tests near 300 K, some in PBEsol, crystals that were too anharmonic for this method or had imaginary modes came out at 0.3 to 4 times the measured value."}, "notes": ["The crystal is taken as perfectly ordered, and any mixing of its elements on one kind of site, as in a solid solution, would usually lower the conductivity, and greatly if their masses differ widely.", "Wavevectors q are in the reciprocal axes of the conventional cell.", "The remaining notes are on the crystal's structure and ground state.", "r²SCAN puts Cu's and Ag's filled d levels too high, so such a compound's gap is typically 0.6 to 1.1 eV too narrow, and can close."], "caution": "Some of these results are doubtful; see the notes after them.", "structure": {"origin_choice": 2, "cell": {"a": 4.354, "c": 9.489}, "sites": [["Ag", "2a", 0.75, 0.25, 0], ["Ba", "2c", 0.25, 0.25, 0.3411], ["Se", "2c", 0.25, 0.25, 0.8185], ["F", "2b", 0.75, 0.25, 0.5]], "relaxed_in": "r²SCAN", "starting_structure": "a calculated one from the Materials Project"}, "values": {"conductivity_W_per_m_K": null}, "ground_state": {"method": "r²SCAN", "program": "dft", "energy_above_hull_meV_per_atom": 0, "magnetic_order": "none"}, "notes_on_the_results": {"notes": ["The conductivity isn't settled, since at 300 K the calculated widths of its phonons are on average 9.1% of their frequencies, and we trust this perturbation theory only up to 8%. Without four-phonon scattering, whose calculated rates are unsure once they are so high, the mean width would be 4.2%. The fitted force constants give no imaginary phonon.", "The solution itself came to 1.06 W/(m K), as a mean over directions. That and the figures below may be far off, and count as no values. In our tests, crystals that were too anharmonic mostly came out at 0.4 to 0.9 times their measured conductivities, but CuI at 4 times. The force constants were fitted to the forces in 90 randomly displaced supercells, with Born charges found by perturbation theory with r²SCAN.", "By direction, the solution came to 1.24 W/(m K) in the plane of a and b, and 0.69 along c.", "The heat capacity is 1.77 MJ/(m³ K). In displacements as large as classical thermal motion's, the cubic forces are 25% of the harmonic ones. The strongest bonds set that figure, which says little of a loosely held atom. Over all the modes, most of which carry little heat, the phonons' widths are on average 9.1% of their frequencies, and would be 4.2% without four-phonon scattering. Four-phonon collisions make 27% of the scattering of those that carry the heat.", "Half of the heat is carried by phonons below 42 cm⁻¹, and nine tenths below 231, in a spectrum that reaches 337 and whose widest gap runs from 159 to 185. Half is carried by free paths of over 4.7 nm, in modes that hold 1.9% of the heat capacity. Half is carried by phonons that are faster than 1.7 km/s, and half by those that live longer than 3.2 ps. These medians follow whichever modes still carry the heat, so more scattering can raise them.", "By frequency, in steps of 50 cm⁻¹ from zero, the shares of the heat are 53, 20, 6, 2, 13 and 6%, with 1% above 300. By branch, counted from the lowest at each wavevector, the first 6 carry 17, 14, 22, 1, 1 and 0%, and the other 18 together 46%.", "These are the 8 modes with the largest shares of the heat on this mesh of 1,183 wavevectors, each with its number of equivalent wavevectors, its frequency, speed and lifetime, and their joint share: branch 3 at q = (0, 0, 1/7), ×2, 16 cm⁻¹, 3.1 km/s, 98 ps, 6.1%; branch 3 at q = (1/13, 0, 0), ×4, 23 cm⁻¹, 3.7 km/s, 25 ps, 5.6%; branch 3 at q = (1/13, 0, 1/7), ×8, 29 cm⁻¹, 3.5 km/s, 12 ps, 3.8%; branch 1 at q = (1/13, 0, 1/7), ×8, 13 cm⁻¹, 1.7 km/s, 39 ps, 2.9%; branch 3 at q = (1/13, 1/13, 0), ×4, 29 cm⁻¹, 3.2 km/s, 13 ps, 1.8%; branch 1 at q = (1/13, 1/13, 1/7), ×8, 16 cm⁻¹, 1.9 km/s, 18 ps, 1.6%; branch 2 at q = (1/13, 1/13, 0), ×4, 19 cm⁻¹, 2.0 km/s, 28 ps, 1.5%; branch 3 at q = (1/13, 1/13, 1/7), ×8, 35 cm⁻¹, 3.0 km/s, 6.9 ps, 1.5%. The modes nearest Γ also stand for the longer waves that the mesh misses, so their shares, and those of the lowest frequencies, depend on the mesh. The four-phonon rates are sampled at random, so the lifetime and share of a mode that is scattered mostly that way can be far off.", "It would be 58% higher without four-phonon scattering, the same with one isotope of each element, and 1% lower by relaxation times, which treat every collision as resisting the flow. The rise without four-phonon scattering is more than those collisions' share suggests, partly since it rests on modes with little other scattering, which are sampled coarsely. Tunnelling between modes gives 11% of it, or 0.12 W/(m K), which is left out of the shares of the heat above. Our own correction for the longest sound waves, which phono3py's mesh samples poorly, gives 10% of the conductivity. In grains of 100 nm, whose walls scatter every phonon, it is 0.89 W/(m K), or 84% as much. Of the heat in those grains, tunnelling aside, half is carried below 73 cm⁻¹ and nine tenths below 236, and the lowest three branches carry 43%. With the bulk crystal's tunnelling, the conductivity within such a grain is 1.09 W/(m K) along a, 1.09 along b and 0.49 along c. Tunnelling isn't calculated again for the mean values without four-phonon scattering, with one isotope of each element and in grains, but is held at 0.12 W/(m K).", "By the fitted force constants, the lowest optical mode at Γ is 49 cm⁻¹, moving the atoms mostly perpendicular to c, with 63% of its kinetic energy on Ag and 31% on Ba; and the lowest mode of the waves that double the cell, at Z, is 32 cm⁻¹, moving the atoms mostly perpendicular to c, with 80% of its kinetic energy on Ag and 15% on Se. Under 40 cm⁻¹ the fit can be off by tens of cm⁻¹, and can hide a weak instability.", "At 300 K its phonons are strongly damped. Heat then also shifts their frequencies, which is left out, and can change the value by a third or more.", "A separate calculation of its harmonic spectrum, by frozen waves, found no imaginary mode at its own wavevectors."]}, "run_times": {"this_property": ["Drawing of randomly displaced supercells: 1 s on 4 vCPUs (AMD EPYC).", "r²SCAN single point, 48 runs: from 9 s (40 atoms, 2×2×2 k-mesh) to 30 s (40 atoms, 3×3×3 k-mesh) on 16 vCPUs (AMD EPYC), summing to 11 min.", "r²SCAN single point, 46 runs: from 18 s (32 atoms, 2×2×2 k-mesh) to 55 s (32 atoms, 12 k-points) on 4 vCPUs, summing to 23 min.", "r²SCAN DFPT permittivity and Born charges with their ground state (8 atoms, 72 k-points, further k-points of its own for the field's response): 2.1 min on 4 vCPUs (Intel Xeon).", "phono3py and FourPhonon, phonon Boltzmann transport with three-phonon scattering and randomly sampled four-phonon processes, after a fit of force constants to given forces (8 atoms, 1,183 three-phonon q-points): 2.0 min on 16 vCPUs (AMD EPYC).", "Together these used 5.2 vCPU-hours."]}}